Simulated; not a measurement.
{"formula": "Fe3Sn4", "space_group": "C2/m", "property": "magnetic moments under pressure", "method": {"name": "r²SCAN, from cells of slightly less and more volume with the shape and atoms relaxed, at 0 K", "program": "dft", "known_error": "In our tests of r²SCAN on three strongly magnetic metals, the net moment's fall with pressure was within 12% of the measured one in two of them, but three times too small in YFe₂, and in 29 crystals whose d ln m/d ln V was 1 or more, another meta-GGA found no magnetic order in half, and typically differed by a factor of two in the rest."}, "notes": ["The values leave out spin–orbit coupling.", "The remaining notes are on the crystal's structure and ground state.", "r²SCAN puts the magnetic metals Cr, Fe and Co too low in energy beside many of their compounds, so one that has been made can seem unstable, most of all where that element is among its competing phases. r²SCAN puts grey tin, the reference for Sn, about 0.1 eV per atom too far below white tin, the metal (against the real difference in Mehl et al., arXiv:2010.07168). So a metal's formation energy can be about 0.1 eV too high for each Sn atom, as our fit to measured intermetallics also finds, with a wide scatter. That changes its energy above the hull only where elemental Sn is a competing phase.", "r²SCAN can give a metal moments that are too large, or that the real one lacks, and can choose the wrong order."], "caution": "Some of these results are doubtful; see the notes after them.", "structure": {"cell": {"a": 12.493, "b": 4.207, "c": 5.342, "beta": 108.24}, "sites": [["Fe", "2a", 0, 0, 0], ["Fe", "4i", 0.2122, 0, 0.3619], ["Sn", "4i", 0.1741, 0, 0.8246], ["Sn", "4i", 0.4353, 0, 0.684]], "relaxed_in": "r²SCAN", "starting_structure": "a calculated one from the Alexandria database"}, "values": {"log_moment_slope_with_log_volume": 0.92, "hydrostatic_bulk_modulus_GPa": 82.7}, "ground_state": {"method": "r²SCAN", "program": "dft", "energy_above_hull_meV_per_atom": 117, "magnetic_order": "antiferromagnetic"}, "notes_on_the_results": {"notes": ["With 2% less and more volume (steps of 0.02 in ln V), and the shape and atoms relaxed, in the same magnetic order, the pressure changes by +1.75 and −1.56 GPa, which is a bulk modulus of 82.7 GPa. Each 1% of volume changes a by 0.36%, b by 0.31% and c by 0.29%, and the angles too.", "The integral of the spin density's size, which is 1.24 μB per atom, changes by −1.82% when squeezed and by +1.85% when stretched, so d ln m/d ln V is 0.92.", "Its elastic constants didn't settle whether the structure is mechanically stable, and these results are for it with its symmetry kept."]}, "run_times": {"this_property": ["r²SCAN relaxation in a fixed cell, 7 runs (14 atoms, 400 k-points, spin-polarised): from 46 s (2 steps) to 95 s (4 steps) on 16 vCPUs (AMD EPYC), summing to 8.1 min."]}}